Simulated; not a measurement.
{"formula": "MgHg2CdSe4", "space_group": "I-42m", "property": "refractive index and optical absorption", "method": {"name": "r²SCAN+rVV10 by independent particles, moved to HSE06's gap, without excitons, local fields, phonons or spin–orbit coupling", "program": "dft", "known_error": "In our tests on 54 crystals with direct gaps over 1.2 eV, it missed the refractive index measured below the gap by 3% on average, while Abbe numbers were about a quarter too high, and absorption near the edge was often only half the measured."}, "notes": ["The onsets share the error of HSE06's gap. In our tests on 150 semiconductors to which it gave 1 to 4 eV, HSE06 missed the measured gap by 0.3 eV on average, and was up to about 1 eV too narrow in ionic ones.", "The remaining notes are on the crystal's structure and ground state.", "Without spin–orbit coupling, a narrow gap in r²SCAN+rVV10 of a compound of Sb, Te, Hg or Tl can be too wide as well as too narrow."], "caution": "Some of these results are doubtful; see the notes after them.", "values": {"refractive_index_at_long_wavelengths": 2.68, "electronic_permittivity": 7.17, "refractive_index_at_589_nm": 2.85, "refractive_index_at_589_nm_by_polarisation": {"across c": 2.85, "along c": 2.84}, "birefringence_at_long_wavelengths": 0.027, "birefringence_at_589_nm": 0.005, "abbe_number": null, "onset_of_direct_absorption_at_1_per_μm_eV": 1.17, "onset_above_band_gap_eV": 0.04, "onset_of_direct_absorption_at_10_per_μm_eV": 2.49, "direct_absorption_at_589_nm_per_μm": 7.6, "efficiency_of_an_ideal_solar_cell_0.5_μm_thick_by_direct_absorption_percent": 31.7}, "structure": {"cell": {"a": 6.095, "c": 12.082}, "sites": [["Mg", "2a", 0, 0, 0], ["Hg", "4d", 0, 0.5, 0.25], ["Cd", "2b", 0, 0, 0.5], ["Se", "8i", 0.2445, 0.2445, 0.1208]], "relaxed_in": "r²SCAN+rVV10", "starting_structure": "a calculated one from the Alexandria database"}, "ground_state": {"method": "r²SCAN+rVV10", "program": "dft", "energy_above_hull_meV_per_atom": 28, "magnetic_order": "none"}, "notes_on_the_results": {"notes": ["Every transition is moved up by 0.49 eV, which makes the least direct gap 1.13 eV, as in HSE06. That is also its band gap.", "The transition across r²SCAN+rVV10's least direct gap, at Γ, is allowed: its Kane energy 2|p|²/m is 5.9 eV, as a mean over polarisations (8.9 across c and 0.00 along c). That is summed over the 2 transitions within about 0.03 eV of the lowest. Another strong transition lies only 0.08 eV higher, and isn't counted.", "The polarisations' onsets lie close together: their spread, from where one reaches 1 per μm to where all do, is 0.08 eV.", "Up to 8 eV, the mean ε₂, smoothed, has peaks of 7.9 at 3.3 eV, 6.3 at 5.2 eV and 8.5 at 6.1 eV.", "Light of 589 nm lies above the direct gap, so the index there is the real part of a complex one, which we haven't tested and which can change fast with the wavelength. The mean index rises by 0.0951 from 656 to 486 nm, for an Abbe number of 19.4, which doesn't count, since the crystal absorbs at or near those wavelengths.", "Sunlight (AM1.5G) offers 43.4 mA/cm² above the band gap of 1.13 eV, of which a film 500 nm thick on a mirror, with no reflection at its front, absorbs 41.1. With only the radiative loss of a perfect absorber with that gap, a film's efficiency would be 31.7%.", "Spin–orbit coupling, which is left out, narrows the least direct gap by 0.12 eV, and may move the onsets by as much."]}, "run_times": {"this_property": ["HSE06 single point (8 atoms, 75 k-points): 20 s on 16 vCPUs (AMD EPYC).", "r²SCAN+rVV10 single point with independent-particle optics, 2 runs (8 atoms, 147 k-points): 30 s (1 k-point for the optics, 13 empty bands) and 3.7 min (41 empty bands) on 4 vCPUs (AMD EPYC).", "Together these used 22 vCPU-minutes."]}}